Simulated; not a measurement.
{"formula": "Tl2TiBrCl5", "space_group": "I4mm", "property": "spin–orbit splittings at the band edges", "method": {"name": "r²SCAN with spin–orbit coupling", "program": "dft", "known_error": "In our tests on 11 semiconductors with no atom heavier than tellurium, r²SCAN's split-off energies were typically 5% under the measured ones (in Carrier and Wei, arXiv:cond-mat/0403409), while its gaps are usually too narrow, and its spin splittings have had only one test against measurement (Sakano et al., arXiv:1205.3005)."}, "notes": ["The bands, and so the gap, were made self-consistent with spin–orbit coupling, with no atom moved.", "Coordinates of k are in the reciprocal axes of the conventional cell.", "The remaining notes are on the crystal's structure and ground state.", "The gap of a halide in r²SCAN+rVV10 is typically 25 to 35% too narrow, by our tests."], "structure": {"cell": {"a": 6.881, "c": 9.954}, "sites": [["Tl", "4b", 0, 0.5, 0], ["Ti", "2a", 0, 0, 0.2526], ["Br", "2a", 0, 0, 0.9982], ["Cl", "2a", 0, 0, 0.4877], ["Cl", "8c", 0.2399, 0.2399, 0.2478]], "relaxed_in": "r²SCAN+rVV10", "starting_structure": "a calculated one from the Alexandria database"}, "values": {"r²SCAN_gap_without_the_coupling_eV": 1.95, "r²SCAN_gap_with_the_coupling_eV": 1.88, "valence_top_at": "zone-boundary point k = (0.5, 0.5, 0)", "conduction_bottom_at": "Γ", "valence_spin_splitting_meV": 0, "valence_spin_splitting_coefficient_α_eV_Å": "under 0.05", "conduction_spin_splitting_meV": 0, "conduction_spin_splitting_coefficient_α_eV_Å": "under 0.05"}, "ground_state": {"method": "r²SCAN+rVV10", "program": "dft", "energy_above_hull_meV_per_atom": 2, "magnetic_order": "none"}, "notes_on_the_results": {"notes": ["Without the coupling, the conduction edge at Γ has three levels within 40 meV. With it, the second pair of levels there lies 11 meV higher than the first, and the third 48 meV higher. The closest fit to one threefold level has a split-off energy of 15 meV. That doesn't count as a value, since unrelated levels can fit so small an energy by chance.", "Without the coupling, the valence edge isn't a threefold level that lies clear of the other bands, so it gets no split-off energy.", "Spins at the valence edge: the band's two branches lie within 1 meV of each other. Near the zone-boundary point k = (0.5, 0.5, 0) they have no splitting that is linear in k, or one with a coefficient under 0.05 eV Å. The fit gives about 0.046, which is too small to be resolved here.", "Spins at the conduction edge: the band's two branches lie within 1 meV of each other. Near Γ they have no splitting that is linear in k, or one with a coefficient under 0.05 eV Å."]}, "run_times": {"this_property": ["r²SCAN single point, 2 runs (9 atoms): 6 s (75 k-points) and 9 s (200 k-points) on 4 vCPUs (AMD EPYC).", "r²SCAN single point with band energies, 2 runs (9 atoms, 75 k-points): 9 s (bands at 7 k-points) and 12 s (bands at 35 k-points) on 4 vCPUs (Intel Xeon).", "r²SCAN+SOC single point with band energies (9 atoms, 75 k-points, with a search for the band edges over many further k-points): 28 s on 16 vCPUs (Intel Xeon).", "Together these used 9.9 vCPU-minutes."]}}